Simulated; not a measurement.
{"formula": "Sr2Ni3PtSb4", "space_group": "P-4m2", "property": "relaxed structure and formation energy", "method": {"name": "r²SCAN", "program": "our DFT code", "known_error": "On compounds other than oxides and halides in our tests, it missed measured formation enthalpies by 0.06 eV per atom and volumes by 1.6% on average. Its competing phases and elements may have used any of our builds. Put on one zero, their energies agreed within 0.13 meV per atom in nine of ten, but about one magnetic run in fifty ended in another state."}, "notes": ["A learned potential took the relaxation's first steps, and DFT finished it. No distortion of lower symmetry was looked for, except any that an order of spins or orbitals brings, so the crystal may be unstable against one.", "The values with spin–orbit coupling rest on a further run, with no atom moved. All the others leave it out. In our tests on six compounds, our DFT code and VASP differed by 0.01 eV per atom on average in the coupling's effect on the formation energy.", "The hull is built from a list of measured and predicted phases of these elements, in the same method. Most of those were relaxed by a learned potential and then loosely by DFT, which in a few left the potential's cell as it was.", "In our tests the cohesive energies of 22 transition metals missed by 0.4 eV per atom on average, and a compound carries its elements' errors in proportion.", "The states at the Fermi level are averaged over about 0.1 eV.", "A label such as Ni1 counts that element's sites, in the structure's order.", "Our list of phases has no other structure of this formula, so none was compared."], "structure": {"cell": {"a": 4.549, "c": 10.277}, "sites": [["Sr", "2g", 0, 0.5, 0.244], ["Ni", "1a", 0, 0, 0], ["Ni", "2g", 0, 0.5, 0.6183], ["Pt", "1b", 0.5, 0.5, 0], ["Sb", "1c", 0.5, 0.5, 0.5], ["Sb", "1d", 0, 0, 0.5], ["Sb", "2g", 0, 0.5, 0.8665]], "relaxed_in": "r²SCAN", "before_relaxation": {"source": "a calculated one from the Alexandria database", "space_group": "P-4m2", "cell": {"a": 4.603, "c": 10.271}, "sites": [["Sr", "2g", 0, 0.5, 0.2437], ["Ni", "1a", 0, 0, 0], ["Ni", "2g", 0, 0.5, 0.6184], ["Pt", "1b", 0.5, 0.5, 0], ["Sb", "1c", 0.5, 0.5, 0.5], ["Sb", "1d", 0, 0, 0.5], ["Sb", "2g", 0, 0.5, 0.8667]]}}, "values": {"formation_energy_eV_per_atom": -0.637, "energy_above_hull_meV_per_atom": 27, "cohesive_energy_eV_per_atom": 3.98, "band_gap_eV": 0.0, "states_at_fermi_level_per_eV_per_atom": 0.55, "unenhanced_sommerfeld_coefficient_mJ_per_K2_per_mol_of_atoms": 1.3, "density_g_per_cm3": 8.07, "volume_Å3_per_atom": 21.27, "magnetic_order": "none", "formation_energy_with_spin_orbit_eV_per_atom": -0.627, "band_gap_with_spin_orbit_eV": 0.0, "states_at_fermi_level_with_spin_orbit_per_eV_per_atom": 0.55, "dimensions_of_bonding": 3, "is_polar": false, "nearest_neighbours_Å": {"Ni–Sb": 2.55, "Pt–Sb": 2.66, "Sr–Ni": 3.39}, "neighbours": {"Sr": "6 Ni (2 at 3.39 and 4 at 3.51 Å), 2 Pt at 3.39 Å and 8 Sb (4 at 3.41 and 4 at 3.48 Å) [1 more Sb at 3.88 Å]", "Ni1": "4 Sb at 2.66 Å, 4 Pt at 3.22 Å and 4 Sr at 3.39 Å", "Ni2": "5 Sb (1 at 2.55 and 4 at 2.58 Å) and 4 Sr at 3.51 Å", "Pt": "4 Sb at 2.66 Å, 4 Ni at 3.22 Å and 4 Sr at 3.39 Å", "Sb1 and Sb2": "4 Ni at 2.58 Å, 4 Sb at 3.22 Å and 4 Sr at 3.48 Å", "Sb3": "3 Ni (1 at 2.55 and 2 at 2.66 Å), 2 Pt at 2.66 Å and 4 Sr at 3.41 Å [1 more Sr at 3.88 Å]"}, "lowest_mixture_of_other_formulas": [{"formula": "NiSb", "space_group": "P6_3/mmc", "share_of_atoms": 0.44, "formation_energy_eV_per_atom": -0.255, "structure_is_from": "the Materials Project"}, {"formula": "SrPtSb", "space_group": "I4_1md", "share_of_atoms": 0.3, "formation_energy_eV_per_atom": -1.09, "structure_is_from": "Alexandria"}, {"formula": "Sr5Sb4", "space_group": "Cmce", "share_of_atoms": 0.18, "formation_energy_eV_per_atom": -1.251, "structure_is_by_analogy": true}, {"formula": "Ni", "share_of_atoms": 0.08}], "energy_above_that_mixture_meV_per_atom": 27}, "notes_on_the_results": {"notes": ["The formation energy is relative to fcc Sr (ferromagnetic in r²SCAN, unlike the real metal; the moments lower that metal by about 8 meV per Sr atom), ferromagnetic fcc Ni, fcc Pt and rhombohedral Sb.", "No lower state came from starting with parallel or opposed spins."]}, "run_times": {"relaxation_and_ground_state": ["The learned potential PET-OMat, first guess at the structure, which DFT may not use (10 atoms): 9 s on 4 vCPUs (AMD EPYC).", "Our DFT code, r²SCAN single point, 8 runs: from 13 s (10 atoms, 144 k-points, light settings) to 85 s (20 atoms, 72 k-points, spin-polarised, light settings) on 4 vCPUs (AMD EPYC), summing to 4.8 min.", "Our DFT code, r²SCAN single point (20 atoms, 72 k-points, spin-polarised, light settings): 36 s on 16 vCPUs (AMD EPYC).", "Our DFT code, r²SCAN relaxation (10 atoms, 192 k-points, 5 steps): 15 s on 16 vCPUs (AMD EPYC).", "Our DFT code, r²SCAN single point with band energies (10 atoms, 216 k-points, bands at 121 k-points): 18 s on 16 vCPUs (AMD EPYC).", "Our DFT code, r²SCAN single point with density of states (10 atoms, 147 k-points, 1,176-point k-mesh for the density of states): 15 s on 16 vCPUs (AMD EPYC).", "Our DFT code, r²SCAN+SOC single point with density of states (10 atoms, 147 k-points, 1,176-point k-mesh for the density of states): 46 s on 16 vCPUs (AMD EPYC).", "Together these used 54 vCPU-minutes."]}}